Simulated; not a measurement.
{"formula": "NiRuSi2", "space_group": "P2_1", "property": "band gap", "method": {"name": "HSE06, without phonons or spin–orbit coupling", "program": "dft", "known_error": "In our tests HSE06 closed several narrow gaps, of up to 0.3 eV, and an optical one of 0.75 eV. A zero can also be false where the real crystal has a lower symmetry."}, "caution": "The crystal's structure or ground state is in some doubt; see the notes after the results.", "values": {"band_gap_eV": 0.0}, "structure": {"cell": {"a": 4.566, "b": 4.611, "c": 4.56, "beta": 89.93}, "sites": [["Ni", "2a", 0.1435, 0, 0.101], ["Ru", "2a", 0.3486, 0.7093, 0.6218], ["Si", "2a", 0.152, 0.1965, 0.5929], ["Si", "2a", 0.3296, 0.51, 0.0995]], "relaxed_in": "r²SCAN", "starting_structure": "a guess, made by putting other elements into another crystal's structure, and relaxing or resizing it with learned potentials"}, "ground_state": {"method": "r²SCAN", "program": "dft", "energy_above_hull_meV_per_atom": 0, "band_gap_eV": 0.0, "magnetic_order": "none"}, "notes_on_the_results": {"notes": ["The bands touch, cross or nearly do, so any gap is under 0.05 eV.", "The band edges aren't followed once the gap has closed, so how far the bands overlap or have crossed is unknown.", "The remaining notes are on the crystal's structure and ground state.", "The ground state's bands, in r²SCAN, touch or overlap only slightly, and that functional can close a real gap."]}, "run_times": {"this_property": ["HSE06 single point with band energies (8 atoms, 180 k-points, bands at 9 k-points): 24 s on 16 vCPUs (AMD EPYC)."]}}